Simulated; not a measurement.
{"formula": "LaY2Sn", "space_group": "P4/mmm", "property": "relaxed structure and formation energy", "method": {"name": "r²SCAN", "program": "dft", "known_error": "On alloys and other crystals with few anions or none in our tests, it missed measured formation enthalpies by 0.05 eV per atom and volumes by 1.5% on average. Its competing phases and elements may have used any of our builds. Put on one zero, their energies agreed within 0.13 meV per atom in nine of ten, but about one magnetic run in fifty ended in another state."}, "notes": ["A learned potential took the relaxation's first steps, and DFT finished it. No distortion of lower symmetry was looked for, except any that an order of spins or orbitals brings, so the crystal may be unstable against one.", "The values with spin–orbit coupling rest on a further run, with no atom moved and the spins started along c. All the others leave it out.", "The hull is built from a list of measured and predicted phases of these elements, in the same method. Most of those were relaxed by a learned potential and then loosely by DFT, which in a few left the potential's cell as it was.", "In our tests the cohesive energies of 22 transition metals missed by 0.4 eV per atom on average, and a compound carries its elements' errors in proportion.", "The states at the Fermi level are averaged over about 0.1 eV.", "The formation energy is relative to double hcp La, hcp Y (ferromagnetic in r²SCAN, unlike the real metal; the moments lower that metal by about 40 meV per Y atom) and grey Sn.", "Our list of phases has no other structure of this formula, so none was compared.", "r²SCAN puts grey tin, the reference for Sn, about 0.1 eV per atom too far below white tin, the metal (against the real difference in Mehl et al., arXiv:2010.07168). So a metal's formation energy can be about 0.1 eV too high for each Sn atom, as our fit to measured intermetallics also finds, with a wide scatter. That changes its energy above the hull only where elemental Sn is a competing phase."], "caution": "Some of these results are doubtful; see the notes after them.", "values": {"formation_energy_eV_per_atom": -0.464, "energy_above_hull_meV_per_atom": 114, "cohesive_energy_eV_per_atom": 4.32, "band_gap_eV": 0.0, "states_at_fermi_level_per_eV_per_atom": 0.92, "unenhanced_sommerfeld_coefficient_mJ_per_K2_per_mol_of_atoms": 2.18, "density_g_per_cm3": 6.06, "volume_Å3_per_atom": 29.84, "magnetic_order": "ferromagnetic", "kind_of_order_is_decided_in_this_method": true, "net_moment_μB_per_formula_unit": 1.52, "formation_energy_with_spin_orbit_eV_per_atom": -0.465, "band_gap_with_spin_orbit_eV": 0.0, "states_at_fermi_level_with_spin_orbit_per_eV_per_atom": 0.95, "dimensions_of_bonding": 3, "is_polar": false, "nearest_neighbours_Å": {"La–Y": 3.46, "Y–Sn": 3.46}, "neighbours": {"La": "8 Y at 3.46 Å and 4 Sn at 3.52 Å [cuboctahedron]", "Y": "4 La at 3.46 Å, 4 Sn at 3.46 Å and 4 Y at 3.52 Å [cuboctahedron]", "Sn": "8 Y at 3.46 Å and 4 La at 3.52 Å [cuboctahedron]"}, "lowest_mixture_of_other_formulas": [{"formula": "LaYSn", "space_group": "I4/mmm", "share_of_atoms": 0.75, "formation_energy_eV_per_atom": -0.771, "structure_is_from": "Alexandria"}, {"formula": "Y", "share_of_atoms": 0.25}], "energy_above_that_mixture_meV_per_atom": 114}, "structure": {"cell": {"a": 4.982, "c": 4.809}, "sites": [["La", "1a", 0, 0, 0], ["Y", "2e", 0, 0.5, 0.5], ["Sn", "1c", 0.5, 0.5, 0]], "relaxed_in": "r²SCAN", "before_relaxation": {"source": "a calculated one from the Alexandria database", "space_group": "P4/mmm", "cell": {"a": 4.954, "c": 4.813}, "sites": [["La", "1a", 0, 0, 0], ["Y", "2e", 0, 0.5, 0.5], ["Sn", "1c", 0.5, 0.5, 0]]}}, "notes_on_the_results": {"notes": ["DFT often gives a metal weak moments that the real one lacks, so this one's may not be real."]}, "run_times": {"relaxation_and_ground_state": ["The learned potential PET-MAD, first guess at the structure, which DFT may not use (4 atoms): 14 s on 4 vCPUs (Intel Xeon).", "r²SCAN single point, 11 runs: from 6 s (4 atoms, 360 k-points, light settings) to 68 s (8 atoms, 180 k-points, spin-polarised, light settings) on 4 vCPUs (Intel Xeon), summing to 4.5 min.", "r²SCAN single point, 2 runs (8 atoms, spin-polarised): 10 s (192 k-points, light settings) and 77 s (896 k-points) on 16 vCPUs (Intel Xeon).", "r²SCAN relaxation (4 atoms, 320 k-points, spin-polarised, 4 steps): 26 s on 4 vCPUs (Intel Xeon).", "r²SCAN relaxation, 3 runs (spin-polarised, 4 steps): from 10 s (4 atoms, 1,764 k-points) to 36 s (8 atoms, 896 k-points) on 16 vCPUs (AMD EPYC), summing to 56 s.", "r²SCAN single point with band energies (4 atoms, 1,792 k-points, bands at 186 k-points, spin-polarised): 18 s on 16 vCPUs (Intel Xeon).", "r²SCAN single point with density of states (4 atoms, 1,372 k-points, spin-polarised): 15 s on 16 vCPUs (Intel Xeon).", "r²SCAN+SOC single point with density of states (4 atoms, 1,372 k-points): 39 s on 16 vCPUs (Intel Xeon).", "Together these used 78 vCPU-minutes."]}}